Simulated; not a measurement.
{"formula": "MgIr2In2", "space_group": "Immm", "property": "relaxed structure and formation energy", "method": {"name": "r²SCAN", "program": "our DFT code", "known_error": "On alloys and other crystals with few anions or none in our tests, it missed measured formation enthalpies by 0.05 eV per atom and volumes by 1.5% on average. Its competing phases and elements may have used any of our builds. Put on one zero, their energies agreed within 0.13 meV per atom in nine of ten, but about one magnetic run in fifty ended in another state."}, "notes": ["A learned potential took the relaxation's first steps, and DFT finished it. No distortion of lower symmetry was looked for, except any that an order of spins or orbitals brings, so the crystal may be unstable against one.", "The values with spin–orbit coupling rest on a further run, with no atom moved. All the others leave it out. In our tests on six compounds, our DFT code and VASP differed by 0.01 eV per atom on average in the coupling's effect on the formation energy.", "The hull is built from a list of measured and predicted phases of these elements, in the same method. Most of those were relaxed by a learned potential and then loosely by DFT, which in a few left the potential's cell as it was.", "In our tests the cohesive energies of 22 transition metals missed by 0.4 eV per atom on average, and a compound carries its elements' errors in proportion.", "The states at the Fermi level are averaged over about 0.1 eV.", "The formation energy is relative to hcp Mg, fcc Ir and tetragonal In.", "Our list of phases has no other structure of this formula, so none was compared."], "values": {"formation_energy_eV_per_atom": -0.318, "energy_above_hull_meV_per_atom": 27, "cohesive_energy_eV_per_atom": 4.47, "band_gap_eV": 0.0, "states_at_fermi_level_per_eV_per_atom": 0.32, "unenhanced_sommerfeld_coefficient_mJ_per_K2_per_mol_of_atoms": 0.74, "density_g_per_cm3": 11.69, "volume_Å3_per_atom": 18.14, "magnetic_order": "none", "formation_energy_with_spin_orbit_eV_per_atom": -0.3, "band_gap_with_spin_orbit_eV": 0.0, "states_at_fermi_level_with_spin_orbit_per_eV_per_atom": 0.35, "dimensions_of_bonding": 3, "is_polar": false, "nearest_neighbours_Å": {"Ir–Ir": 2.59, "Mg–Ir": 2.64, "Ir–In": 2.74}, "neighbours": {"Mg": "4 Ir at 2.64 Å and 8 In (4 at 3.06 and 4 at 3.26 Å)", "Ir": "1 Ir at 2.59 Å, 2 Mg at 2.64 Å and 6 In (2 at 2.74 and 4 at 2.89 Å)", "In": "6 Ir (2 at 2.74 and 4 at 2.89 Å), 1 In at 3.01 Å and 4 Mg (2 at 3.06 and 2 at 3.26 Å)"}, "lowest_mixture_of_other_formulas": [{"formula": "IrIn2", "space_group": "Fm-3m", "share_of_atoms": 0.45, "formation_energy_eV_per_atom": -0.282, "structure_is_from": "Alexandria"}, {"formula": "MgIrIn", "space_group": "P4_2/mmc", "share_of_atoms": 0.3, "formation_energy_eV_per_atom": -0.412, "structure_is_by_analogy": true}, {"formula": "Mg2Ir3", "space_group": "C2/m", "share_of_atoms": 0.25, "formation_energy_eV_per_atom": -0.377, "structure_is_from": "the Materials Project"}], "energy_above_that_mixture_meV_per_atom": 27}, "structure": {"cell": {"a": 4.196, "b": 5.787, "c": 7.469}, "sites": [["Mg", "2a", 0, 0, 0], ["Ir", "4h", 0, 0.224, 0.5], ["In", "4j", 0.5, 0, 0.2987]], "relaxed_in": "r²SCAN", "before_relaxation": {"source": "a calculated one from the Alexandria database", "space_group": "Immm", "cell": {"a": 4.223, "b": 5.941, "c": 7.597}, "sites": [["Mg", "2a", 0, 0, 0], ["Ir", "4h", 0, 0.2221, 0.5], ["In", "4j", 0.5, 0, 0.2971]]}}, "notes_on_the_results": {"notes": ["No lower state came from starting with parallel spins."]}, "run_times": {"relaxation_and_ground_state": ["The learned potential PET-MAD, first guess at the structure, which DFT may not use (5 atoms): 16 s on 4 vCPUs (AMD EPYC).", "Our DFT code, r²SCAN single point, 5 runs (5 atoms): from 7 s (360 k-points, light settings) to 14 s (1,152 k-points) on 4 vCPUs (AMD EPYC), summing to 51 s.", "Our DFT code, r²SCAN relaxation (5 atoms, 576 k-points, 5 steps): 20 s on 4 vCPUs (AMD EPYC).", "Our DFT code, r²SCAN single point with band energies (5 atoms, 576 k-points, bands at 356 k-points): 17 s on 4 vCPUs (AMD EPYC).", "Our DFT code, r²SCAN single point with density of states (5 atoms, 256 k-points, 2,048-point k-mesh for the density of states): 17 s on 4 vCPUs (AMD EPYC).", "Our DFT code, r²SCAN+SOC single point with density of states (5 atoms, 256 k-points, 2,048-point k-mesh for the density of states): 16 s on 16 vCPUs (AMD EPYC).", "Together these used 12 vCPU-minutes."]}}